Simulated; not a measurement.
{"formula": "Zr4W2Al3C3", "space_group": "C2/c", "property": "relaxed structure and formation energy", "method": {"name": "r²SCAN", "program": "dft", "known_error": "On alloys and other crystals with few anions or none in our tests, it missed measured formation enthalpies by 0.05 eV per atom and volumes by 1.5% on average. Its competing phases and elements may have used any of our builds. Put on one zero, their energies agreed within 0.13 meV per atom in nine of ten, but about one magnetic run in fifty ended in another state."}, "notes": ["A learned potential took the relaxation's first steps, and DFT finished it. No distortion of lower symmetry was looked for, except any that an order of spins or orbitals brings, so the crystal may be unstable against one.", "The values with spin–orbit coupling rest on a further run, with no atom moved. All the others leave it out.", "The hull is built from a list of measured and predicted phases of these elements, in the same method. Most of those were relaxed by a learned potential and then loosely by DFT, which in a few left the potential's cell as it was.", "In our tests the cohesive energies of 22 transition metals missed by 0.4 eV per atom on average, and a compound carries its elements' errors in proportion.", "The states at the Fermi level are averaged over about 0.1 eV.", "A label such as Zr1 counts that element's sites, in the structure's order.", "The formation energy is relative to ω-Zr (lower in r²SCAN than its usual form), bcc W, fcc Al and graphite.", "Our list of phases has no other structure of this formula, so none was compared."], "structure": {"cell": {"a": 9.599, "b": 5.554, "c": 14.266, "beta": 103.18}, "sites": [["Zr", "8f", 0.1152, 0.0793, 0.0959], ["Zr", "8f", 0.2158, 0.0869, 0.4041], ["W", "8f", 0.0603, 0.413, 0.9201], ["Al", "4e", 0, 0.8642, 0.25], ["Al", "8f", 0.1406, 0.4441, 0.2485], ["C", "4c", 0.25, 0.25, 0], ["C", "8f", 0.0806, 0.2581, 0.5]], "relaxed_in": "r²SCAN", "before_relaxation": {"source": "a calculated one from the Open Quantum Materials Database", "space_group": "C2/c", "cell": {"a": 9.632, "b": 5.577, "c": 14.311, "beta": 103.18}, "sites": [["Zr", "8f", 0.1153, 0.0788, 0.0959], ["Zr", "8f", 0.2157, 0.0867, 0.4041], ["W", "8f", 0.0603, 0.4133, 0.9201], ["Al", "4e", 0, 0.8638, 0.25], ["Al", "8f", 0.1416, 0.441, 0.2484], ["C", "4c", 0.25, 0.25, 0], ["C", "8f", 0.0805, 0.2582, 0.5]]}}, "values": {"formation_energy_eV_per_atom": -0.604, "energy_above_hull_meV_per_atom": 75, "cohesive_energy_eV_per_atom": 6.63, "band_gap_eV": 0.0, "states_at_fermi_level_per_eV_per_atom": 0.32, "unenhanced_sommerfeld_coefficient_mJ_per_K2_per_mol_of_atoms": 0.75, "density_g_per_cm3": 7.62, "volume_Å3_per_atom": 15.43, "magnetic_order": "none", "formation_energy_with_spin_orbit_eV_per_atom": -0.598, "band_gap_with_spin_orbit_eV": 0.0, "states_at_fermi_level_with_spin_orbit_per_eV_per_atom": 0.32, "dimensions_of_bonding": 3, "is_polar": false, "nearest_neighbours_Å": {"W–C": 2.12, "Zr–C": 2.28, "Al–Al": 2.7}, "neighbours": {"Zr1 and Zr2": "3 C at 2.28 to 2.30 Å, 3 Al at 2.93 to 2.94 Å, 4 W at 3.06 to 3.27 Å and 5 Zr at 3.18 to 3.25 Å", "W": "3 C (1 at 2.12 and 2 at 2.14 Å), 3 Al (1 at 2.82, 1 at 2.83 and 1 at 2.84 Å), 1 W at 2.94 Å and 8 Zr at 3.06 to 3.27 Å", "Al1 and Al2": "2 Al at 2.70 to 2.71 Å, 2 W at 2.82 to 2.84 Å and 4 Zr at 2.93 to 2.94 Å", "C1": "2 W at 2.12 Å and 4 Zr (2 at 2.29 and 2 at 2.30 Å) [CW₂Zr₄ octahedron]", "C2": "2 W at 2.14 Å and 4 Zr (2 at 2.28 and 2 at 2.30 Å) [CW₂Zr₄ octahedron, angles 87 to 95°]"}, "lowest_mixture_of_other_formulas": [{"formula": "ZrC", "space_group": "Fm-3m", "share_of_atoms": 0.5, "formation_energy_eV_per_atom": -1.003, "structure_is_from": "the Materials Project"}, {"formula": "W3Al", "space_group": "Pm-3n", "share_of_atoms": 0.222, "formation_energy_eV_per_atom": -0.082, "structure_is_by_analogy": true}, {"formula": "ZrAl2", "space_group": "P6_3/mmc", "share_of_atoms": 0.167, "formation_energy_eV_per_atom": -0.607, "structure_is_from": "the Materials Project"}, {"formula": "ZrAl3", "space_group": "I4/mmm", "share_of_atoms": 0.111, "formation_energy_eV_per_atom": -0.525, "structure_is_from": "the Materials Project"}], "energy_above_that_mixture_meV_per_atom": 75}, "notes_on_the_results": {"notes": ["Through its 3 C, each Zr shares edges with 2 Zr and 1 W, and corners with 5 Zr (Zr–C–Zr 88 to 180°) and 4 W. Through its 3 C, W shares edges with 2 Zr and 1 W, and corners with 8 Zr and 1 W (W–C–W 180°). That count leaves out Al.", "No lower state came from starting with parallel spins."]}, "run_times": {"relaxation_and_ground_state": ["The learned potential PET-MAD, first guess at the structure, which DFT may not use (24 atoms): 15 s on 4 vCPUs (Intel Xeon).", "r²SCAN single point, 5 runs (24 atoms): from 8 s (90 k-points, spin-polarised, light settings) to 32 s (243 k-points) on 16 vCPUs, summing to 88 s.", "r²SCAN relaxation (24 atoms, 120 k-points, 6 steps): 58 s on 16 vCPUs (Intel Xeon).", "r²SCAN single point with band energies (24 atoms, 144 k-points, bands at 164 k-points): 66 s on 16 vCPUs (Intel Xeon).", "r²SCAN single point with density of states (24 atoms, 54 k-points, 432-point k-mesh for the density of states): 29 s on 16 vCPUs (Intel Xeon).", "r²SCAN+SOC single point with density of states (24 atoms, 54 k-points, 432-point k-mesh for the density of states): 89 s on 16 vCPUs (AMD EPYC).", "Together these used 89 vCPU-minutes."]}}